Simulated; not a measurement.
{"formula": "Na4NpO5", "space_group": "I4/m", "property": "Mössbauer parameters", "of": {"nucleus": "237Np"}, "method": {"name": "r²SCAN", "program": "dft", "known_error": "In our tests its isomer shifts missed 6 measured ones by 6 mm/s on average, of a range of 92."}, "notes": ["The parameters are for atoms at rest. They are calculated with harder PAW data than usual. Velocities are for the γ ray of 59.54 keV. They are calculated without the U, on the structure and in the magnetic order that r²SCAN+U gave. The coupling is eQVzz, for the ground level's tabulated quadrupole moment Q of +3886 mb (Stone, IAEA, INDC(NDS)-0833, 2021).", "The isomer shift is against NpAl₂, from the density at the nucleus by a straight line that is fitted to the measured shifts of 6 sites. So few sites, of which only one is in a metal, make the known error itself unsure. The one of Np(VI) was missed by 16 mm/s when it was left out of the fit. We haven't compared this nucleus's calculated couplings with measured ones.", "Spin–orbit coupling is left out, which can move the gradients at and beside Np. In our tests it moved some heavy elements' by next to nothing, and Bi's in Bi₂Se₃ by over half.", "The gradients are those of the magnetic state, whose order, uneven filling of the orbitals or slight distortion can give a site a gradient or an asymmetry that the structure's symmetry forbids.", "The line was fitted to shifts from −57 to +35 mm/s, so one outside that range may be further off.", "The remaining notes are on the crystal's structure and ground state.", "The ground state's moments on neptunium are the spins alone, without the orbital moments that spin–orbit coupling brings. The real moments on neptunium, and their order, may be quite different, or they may vanish.", "With spin–orbit coupling a gap in r²SCAN+U is usually too narrow, so it needn't be nearer the real one than the gap without.", "r²SCAN+U can choose the wrong magnetic order, or give one to a crystal that really has none."], "caution": "The crystal's structure or ground state is in some doubt; see the notes after the results.", "values": {"sites": {"Np": {"isomer_shift_mm_per_s": -58, "quadrupole_coupling_mm_per_s": null}}}, "structure": {"cell": {"a": 7.468, "c": 4.617}, "sites": [["Na", "8h", 0.1973, 0.4025, 0], ["Np", "2a", 0, 0, 0], ["O", "2b", 0, 0, 0.5], ["O", "8h", 0.0784, 0.7435, 0]], "relaxed_in": "r²SCAN+U (U = 1 eV on Np)", "starting_structure": "a measured one from the Crystallography Open Database"}, "ground_state": {"method": "r²SCAN+U", "program": "dft", "energy_above_hull_meV_per_atom": 0, "magnetic_order": "antiferromagnetic"}, "notes_on_the_results": {"notes": ["At Np the calculation gives a quadrupole coupling eQVzz of +0.74 mm/s, from Vzz = +0.38 along c and η = 0, with Vzz in 10²¹ V/m².", "No quadrupole coupling is given as a value, since the f shell may be partly filled, and this calculation can't be relied on for which of its orbitals are filled.", "No hyperfine field is given, since at Np it usually comes mostly from the 5f electrons' orbital moment, which needs spin–orbit coupling.", "The remaining notes are on the crystal's structure and ground state.", "The electrons with a U may settle in several states, and this is the lowest that a search found in this cell.", "The ground state's band edges weren't searched for again with spin–orbit coupling, so its gap with that may be too wide."]}, "run_times": {"this_property": ["r²SCAN single point, 2 runs (40 atoms, spin-polarised): 27 s (3×3×3 k-mesh) and 40 s (72 k-points) on 16 vCPUs (AMD EPYC).", "r²SCAN single point with electric field gradients (40 atoms, 72 k-points, spin-polarised, 800 eV cutoff): 80 s on 16 vCPUs (AMD EPYC).", "Together these used 39 vCPU-minutes."]}}